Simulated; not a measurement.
{"formula": "Rb4SnO3", "space_group": "Cc", "property": "refractive index and optical absorption", "method": {"name": "r²SCAN+rVV10 by independent particles, moved to HSE06's gap, without excitons, local fields, phonons or spin–orbit coupling", "program": "dft", "known_error": "In our tests on 54 crystals with direct gaps over 1.2 eV, it missed the refractive index measured below the gap by 3% on average, while Abbe numbers were about a quarter too high, and absorption near the edge was often only half the measured."}, "notes": ["The onsets share the error of HSE06's gap. In our tests on 31 oxides and halides of Zn, Cd, Ga, In, Ge, Sn or Sb, HSE06's gap was nearly always narrower than the measured one, by 0.55 eV on average.", "Coordinates of k are in the reciprocal axes of the conventional cell.", "The remaining notes are on the crystal's structure and ground state.", "The gap in r²SCAN+rVV10 is typically 20 to 30% too narrow, by our tests."], "caution": "The crystal's structure or ground state is in some doubt; see the notes after the results.", "structure": {"cell": {"a": 6.599, "b": 19.239, "c": 6.897, "beta": 114.52}, "sites": [["Rb", "4a", 0, 0.028, 0], ["Rb", "4a", 0.0006, 0.45, 0.0177], ["Rb", "4a", 0.0663, 0.2116, 0.1583], ["Rb", "4a", 0.4487, 0.3411, 0.0874], ["Sn", "4a", 0.0281, 0.3625, 0.5004], ["O", "4a", 0.205, 0.3422, 0.3225], ["O", "4a", 0.252, 0.4259, 0.7238], ["O", "4a", 0.294, 0.0702, 0.8066]], "relaxed_in": "r²SCAN+rVV10", "starting_structure": "a calculated one from the Alexandria database"}, "values": {"refractive_index_at_long_wavelengths": 1.88, "electronic_permittivity": 3.55, "refractive_index_at_589_nm": 2.02, "refractive_index_at_589_nm_by_polarisation": {"along b": 1.98, "at 17° from a": 2.02, "at 41° from c": 2.06}, "birefringence_at_long_wavelengths": 0.042, "birefringence_at_589_nm": 0.075, "abbe_number": null, "onset_of_direct_absorption_at_1_per_μm_eV": 2.85, "onset_above_band_gap_eV": 0.16, "onset_of_direct_absorption_at_10_per_μm_eV": 3.1, "direct_absorption_at_589_nm_per_μm": 0, "efficiency_of_an_ideal_solar_cell_0.5_μm_thick_by_direct_absorption_percent": 6.5}, "ground_state": {"method": "r²SCAN+rVV10", "program": "dft", "energy_above_hull_meV_per_atom": 9, "magnetic_order": "none"}, "notes_on_the_results": {"notes": ["Every transition is moved up by 0.56 eV, which makes the least direct gap 2.75 eV, as in HSE06. The band gap in HSE06 is 2.69 eV, and without phonons nothing is absorbed between the two.", "The transition across r²SCAN+rVV10's least direct gap, at a point near k = (0.44, 0, −0.44), is weak: its Kane energy 2|p|²/m is 0.03 eV, as a mean over polarisations. The first transition at that point whose mean Kane energy is 1 eV or more lies 0.48 eV higher.", "Some polarisation reaches 1 per μm at 2.84 eV, and at 2.99 eV all of them do, a spread of 0.15 eV. The first polarisation lies at 23° from a and the last at 55° from a, 78° apart.", "Up to 10 eV, the mean ε₂, smoothed by 0.1 eV, has peaks of 5.3 at 3.3 eV, 2.3 at 3.9 eV, 2.7 at 5.9 eV and 2.3 at 7.5 eV.", "The mean index rises by 0.1707 from 656 to 486 nm, for an Abbe number of 6.0, which doesn't count, since the crystal absorbs at or near those wavelengths.", "Sunlight (AM1.5G) offers 4.1 mA/cm² above the band gap of 2.69 eV, of which a film 500 nm thick on a mirror, with no reflection at its front, absorbs 3.0 by direct transitions. With only the radiative loss of a perfect absorber with that gap, a film's efficiency would be 6.5%.", "The remaining notes are on the crystal's structure and ground state.", "The crystal's relaxation moved far from the starting structure.", "The crystal lies 9 meV per atom above another structure of this formula, one from the Materials Project in space group Pbca."]}, "run_times": {"this_property": ["HSE06 single point with band energies (16 atoms, 24 k-points, bands at 4 k-points): 42 s on 16 vCPUs (Intel Xeon).", "r²SCAN+rVV10 single point with independent-particle optics (16 atoms, 48 k-points, 24-point k-mesh for the optics, 141 bands, k·p interpolation between the k-points): 2.8 min on 4 vCPUs (Intel Xeon).", "r²SCAN+rVV10 single point with independent-particle optics (16 atoms, 48 k-points, 1 k-point for the optics, 28 empty bands): 2.5 min on 4 vCPUs (Intel Xeon).", "Together these used 32 vCPU-minutes."]}}